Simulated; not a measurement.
{"formula": "K2TlFeF6", "space_group": "P2_1/c", "property": "relaxed structure and formation energy", "method": {"name": "r²SCAN+U (U = 2.5 eV on Fe)", "program": "our DFT code", "known_error": "On oxides and halides with a U in our tests, it missed measured formation enthalpies by 0.03 eV per atom and volumes by 1% on average. Its competing phases and elements may have used any of our builds. Put on one zero, their energies agreed within 0.13 meV per atom in nine of ten, but about one magnetic run in fifty ended in another state."}, "notes": ["A learned potential took the relaxation's first steps, and DFT finished it. No distortion of lower symmetry was looked for, except any that an order of spins or orbitals brings, so the crystal may be unstable against one.", "The values with spin–orbit coupling rest on a further run, with no atom moved and the spins started along c. All the others leave it out. In our tests on six compounds, our DFT code and VASP differed by 0.01 eV per atom on average in the coupling's effect on the formation energy.", "The hull is built from a list of measured and predicted phases of these elements, in the same method. Most of those were relaxed by a learned potential and then loosely by DFT, which in a few left the potential's cell as it was.", "The energies of the metals with a U, and of O₂, F₂ and Cl₂, each have a shift that is fitted to measured formation enthalpies.", "In our tests on fluorides of Cr and Co, the method favoured the metal's higher valence by about 0.2 eV per metal atom, which bears on the energy above the hull.", "A label such as F1 counts that element's sites, in the structure's order.", "The formation energy is relative to bcc K, hcp Tl, Fe's fitted energy and F₂'s fitted energy.", "Its gap is called direct or indirect in the zone of the magnetic cell, which is twice as large as the crystal's primitive cell and folds its bands.", "In our tests on five chlorides and bromides, the gap in r²SCAN with a U was up to 1.5 eV too narrow. We have tested no fluoride, whose gap may be several eV too narrow.", "r²SCAN+U can choose the wrong magnetic order, or give one to a crystal that really has none."], "values": {"formation_energy_eV_per_atom": -2.7, "energy_above_hull_meV_per_atom": 19, "band_gap_eV": 3.2, "gap_is_direct": false, "least_direct_gap_eV": 3.21, "density_g_per_cm3": 4.34, "volume_Å3_per_atom": 17.3, "magnetic_order": "antiferromagnetic", "kind_of_order_is_decided_in_this_method": true, "net_moment_μB_per_formula_unit": 0.0, "formation_energy_with_spin_orbit_eV_per_atom": -2.68, "band_gap_with_spin_orbit_eV": 3.17, "dimensions_of_bonding": 3, "is_polar": false, "nearest_neighbours_Å": {"Fe–F": 1.95, "K–F": 2.62, "Tl–F": 2.65}, "neighbours": {"K": "8 F at 2.62 to 3.36 Å [1 more F at 3.73 Å]", "Tl": "6 F (2 at 2.65, 2 at 2.70 and 2 at 2.78 Å) [TlF₆ octahedron, angles 82 to 98°]", "Fe": "6 F (4 at 1.95 and 2 at 1.96 Å) [FeF₆ octahedron]", "F1": "1 Fe at 1.95 Å, 2 K at 2.62 and 2.65 Å and 1 Tl at 2.70 Å", "F2": "1 Fe at 1.95 Å, 3 K (1 at 2.65, 1 at 3.00 and 1 at 3.03 Å) and 1 Tl at 2.65 Å", "F3": "1 Fe at 1.96 Å, 3 K (1 at 2.65, 1 at 2.80 and 1 at 3.36 Å) and 1 Tl at 2.78 Å"}, "shortest_distances_of_other_pairs_Å": {"K–Tl": 3.6, "K–Fe": 3.66}, "lowest_mixture_of_other_formulas": [{"formula": "K2FeF5", "space_group": "C2/m", "share_of_atoms": 0.8, "formation_energy_eV_per_atom": -2.925, "structure_is_from": "the Materials Project"}, {"formula": "TlF", "space_group": "Pbcm", "share_of_atoms": 0.2, "formation_energy_eV_per_atom": -1.893, "structure_is_from": "the Materials Project"}], "energy_above_that_mixture_meV_per_atom": 19}, "structure": {"cell": {"a": 6.127, "b": 6.475, "c": 10.716, "beta": 125.53}, "sites": [["K", "4e", 0.2621, 0.0523, 0.7446], ["Tl", "2a", 0, 0, 0], ["Fe", "2d", 0.5, 0, 0.5], ["F", "4e", 0.1843, 0.0632, 0.2953], ["F", "4e", 0.2829, 0.6639, 0.0417], ["F", "4e", 0.4259, 0.2445, 0.5773]], "relaxed_in": "r²SCAN+U (U = 2.5 eV on Fe)", "before_relaxation": {"source": "a calculated one from the Alexandria database", "space_group": "P2_1/c", "cell": {"a": 6.258, "b": 6.503, "c": 10.884, "beta": 124.87}, "sites": [["K", "4e", 0.2643, 0.051, 0.7484], ["Tl", "2a", 0, 0, 0], ["Fe", "2d", 0.5, 0, 0.5], ["F", "4e", 0.1877, 0.0525, 0.2966], ["F", "4e", 0.2936, 0.6661, 0.0478], ["F", "4e", 0.4179, 0.2484, 0.5705]]}}, "notes_on_the_results": {"notes": ["Through its 6 F, Tl shares corners with 6 Fe. Through its 6 F, Fe shares corners with 6 Tl. That count leaves out K.", "Another structure of this formula, one from the Materials Project in space group Fm-3m, lies 58 meV per atom above the crystal.", "Occupations of the d shells' natural orbitals, out of 1 for each spin, with U = 2.5 eV on Fe: Fe, majority 0.99 × 5 and minority 0.21 × 2, 0.08 × 3."]}, "run_times": {"relaxation_and_ground_state": ["The learned potential PET-OMat, first guess at the structure, which DFT may not use (20 atoms): 10 s on 4 vCPUs (AMD EPYC).", "Our DFT code, r²SCAN+U single point, 8 runs (20 atoms): from 21 s (36 k-points, light settings) to 37 s (36 k-points, spin-polarised) on 4 vCPUs (Intel Xeon), summing to 3.8 min.", "Our DFT code, r²SCAN+U single point, 10 runs (spin-polarised): from 4 s (20 atoms, 36 k-points, light settings) to 39 s (20 atoms, 120 k-points) on 16 vCPUs, summing to 3.7 min.", "Our DFT code, r²SCAN+U relaxation (20 atoms, 36 k-points, spin-polarised, 6 steps): 49 s on 16 vCPUs (Intel Xeon).", "Our DFT code, r²SCAN+U single point with band energies, 4 runs (40 atoms, spin-polarised): from 23 s (12 k-points, bands at 10 k-points) to 1.8 min (54 k-points, bands at 22 k-points) on 16 vCPUs (Intel Xeon), summing to 5.2 min.", "Our DFT code, r²SCAN+U+SOC single point with band energies (40 atoms, 12 k-points, bands at 10 k-points): 5.2 min on 16 vCPUs (Intel Xeon).", "Together these used 4.3 vCPU-hours."]}}